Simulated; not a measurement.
{"series": "Crystals in I4/mmm with 2 Ag, 2 Ge and 1 X in the primitive cell: Hall coefficients", "what_changes": "the element X, and at times its site or the structure's type", "about": "These values are gathered from the members' own records, and the series may have further members that aren't given here. A pair of members is compared in the methods that have both. The methods disagree on it if two put it in opposite orders, each by more than any stated margin, and it's otherwise too close to tell if one is within that margin. Signs are counted likewise. A percentage is null where the mean size is within the margin. Agreement between methods doesn't show that they're right.", "quantities": [{"quantity": "the mean weak-field Hall coefficient at 295 K, for equal mean free paths, in 1e-10 m³/C", "methods_and_checks": ["Plane-wave PAW DFT, on perfect crystals at zero pressure, some of which may really be disordered, or stable only at another pressure or temperature. The main method is r²SCAN. Every method takes the main one's 0 K lattice. The transport is semiclassical, and the scattering isn't calculated: all states are assumed to have equal paths. The mean is a third of the Hall tensor's trace, and is negative for electrons. Our Hall coefficients missed their lab check, which was fixed beforehand for equal paths. In 15 nonmagnetic compounds at room temperature, two of them silicides and none an aluminide, the main method's differed from the measured ones by a median 59%, with one sign wrong, and 5 of 14 elements' signs were wrong too. For equal times the compounds' differed by 57%, with no sign wrong. With the phonons' own scattering they differed by 39%, with no sign wrong, in the 14 that gave a value. Most of the measurements are of films or were read off figures, and three doubtful ones were left out. Other studies of three of our worst misses, which we looked for only afterwards, differ from those used by up to tenfold and lie nearer to ours, so these figures may overstate our errors up to twofold."], "members": [{"member": "CaAg2Ge2 (I4/mmm)", "note": "In HSE06 the program warned of a possible lower state, with a gap or unpaired spins, though true metals can get that warning too. None was searched for. The mean Hall coefficient's sign depends on the scattering: r²SCAN's for equal paths is the opposite of that for equal times, and so may be wrong. In r²SCAN its bands' parts of the mean Hall coefficient for equal paths nearly cancel, so unequal scattering could change even its sign.", "r²SCAN": 0.208, "PBEsol": 0.365, "LAK": 0.201, "HSE06": 0.259, "r²SCAN with spin–orbit coupling": 0.202}, {"member": "SrAg2Ge2 (I4/mmm)", "note": "In HSE06 the program warned of a possible lower state, with a gap or unpaired spins, though true metals can get that warning too. None was searched for. For a field along at least one axis, the Hall coefficient's sign depends on the scattering. In r²SCAN its bands' parts of the mean Hall coefficient for equal paths nearly cancel, so unequal scattering could change even its sign.", "r²SCAN": -0.086, "PBEsol": 0.279, "LAK": -0.42, "HSE06": -0.285, "r²SCAN with spin–orbit coupling": -0.103}, {"member": "BaAg2Ge2 (I4/mmm)", "note": "In HSE06 the program warned of a possible lower state, with a gap or unpaired spins, though true metals can get that warning too. None was searched for. In r²SCAN its bands' parts of the mean Hall coefficient for equal paths nearly cancel, so unequal scattering could change even its sign.", "r²SCAN": 0.321, "PBEsol": 0.294, "LAK": 0.309, "HSE06": 0.323, "r²SCAN with spin–orbit coupling": 0.325}], "agreement": {"margin": 0.05, "all methods": {"on_each_member's_sign": {"agree": 2, "disagree": 1}, "on_each_pair's_order": {"agree": 1, "disagree": 1, "too_close_to_tell": 1}}, "PBEsol against r²SCAN": {"on_each_member's_sign": {"agree": 2, "disagree": 1}, "on_each_pair's_order": {"agree": 1, "disagree": 1, "too_close_to_tell": 1}, "mean_difference": 0.165, "mean_absolute_difference_as_percent_of_the_mean_size": 89.3, "mean_absolute_difference_in_changes_between_members_as_percent_of_their_mean_size": 96.3}, "LAK against r²SCAN": {"on_each_member's_sign": {"agree": 3, "disagree": 0}, "on_each_pair's_order": {"agree": 3, "disagree": 0}, "mean_difference": -0.118, "mean_absolute_difference_as_percent_of_the_mean_size": 57.4, "mean_absolute_difference_in_changes_between_members_as_percent_of_their_mean_size": 80.3}, "HSE06 against r²SCAN": {"on_each_member's_sign": {"agree": 3, "disagree": 0}, "on_each_pair's_order": {"agree": 3, "disagree": 0}, "mean_difference": -0.0487, "mean_absolute_difference_as_percent_of_the_mean_size": 41.0, "mean_absolute_difference_in_changes_between_members_as_percent_of_their_mean_size": 61.4}, "r²SCAN with spin–orbit coupling against r²SCAN": {"on_each_member's_sign": {"agree": 3, "disagree": 0}, "on_each_pair's_order": {"agree": 3, "disagree": 0}, "mean_difference": -0.00633, "mean_absolute_difference_as_percent_of_the_mean_size": 4.4, "mean_absolute_difference_in_changes_between_members_as_percent_of_their_mean_size": 5.2}}}, {"quantity": "the mean weak-field Hall coefficient at 295 K, for equal relaxation times, in 1e-10 m³/C", "methods_and_checks": ["Plane-wave PAW DFT, on perfect crystals at zero pressure, some of which may really be disordered, or stable only at another pressure or temperature. The main method is r²SCAN. Every method takes the main one's 0 K lattice. The transport is semiclassical, and the scattering isn't calculated: all states are assumed to have equal times. The mean is a third of the Hall tensor's trace, and is negative for electrons. Our Hall coefficients missed their lab check, which was fixed beforehand for equal paths. In 15 nonmagnetic compounds at room temperature, two of them silicides and none an aluminide, the main method's differed from the measured ones by a median 59%, with one sign wrong, and 5 of 14 elements' signs were wrong too. For equal times the compounds' differed by 57%, with no sign wrong. With the phonons' own scattering they differed by 39%, with no sign wrong, in the 14 that gave a value. Most of the measurements are of films or were read off figures, and three doubtful ones were left out. Other studies of three of our worst misses, which we looked for only afterwards, differ from those used by up to tenfold and lie nearer to ours, so these figures may overstate our errors up to twofold."], "members": [{"member": "CaAg2Ge2 (I4/mmm)", "note": "In HSE06 the program warned of a possible lower state, with a gap or unpaired spins, though true metals can get that warning too. None was searched for. The mean Hall coefficient's sign depends on the scattering: r²SCAN's for equal paths is the opposite of that for equal times, and so may be wrong. In r²SCAN its bands' parts of the mean Hall coefficient for equal paths nearly cancel, so unequal scattering could change even its sign.", "r²SCAN": -1.02, "PBEsol": -0.806, "LAK": -1.13, "HSE06": -1.11, "r²SCAN with spin–orbit coupling": -1.02}, {"member": "SrAg2Ge2 (I4/mmm)", "note": "In HSE06 the program warned of a possible lower state, with a gap or unpaired spins, though true metals can get that warning too. None was searched for. For a field along at least one axis, the Hall coefficient's sign depends on the scattering. In r²SCAN its bands' parts of the mean Hall coefficient for equal paths nearly cancel, so unequal scattering could change even its sign.", "r²SCAN": -0.804, "PBEsol": -0.547, "LAK": -0.936, "HSE06": -0.911, "r²SCAN with spin–orbit coupling": -0.802}, {"member": "BaAg2Ge2 (I4/mmm)", "note": "In HSE06 the program warned of a possible lower state, with a gap or unpaired spins, though true metals can get that warning too. None was searched for. In r²SCAN its bands' parts of the mean Hall coefficient for equal paths nearly cancel, so unequal scattering could change even its sign.", "r²SCAN": 0.107, "PBEsol": 0.46, "LAK": -0.087, "HSE06": 0.025, "r²SCAN with spin–orbit coupling": 0.143}], "agreement": {"margin": 0.05, "all methods": {"on_each_member's_sign": {"agree": 2, "disagree": 1}, "on_each_pair's_order": {"agree": 3, "disagree": 0}}, "PBEsol against r²SCAN": {"on_each_member's_sign": {"agree": 3, "disagree": 0}, "on_each_pair's_order": {"agree": 3, "disagree": 0}, "mean_difference": 0.275, "mean_absolute_difference_as_percent_of_the_mean_size": 42.7, "mean_absolute_difference_in_changes_between_members_as_percent_of_their_mean_size": 12.3}, "LAK against r²SCAN": {"on_each_member's_sign": {"agree": 2, "disagree": 1}, "on_each_pair's_order": {"agree": 3, "disagree": 0}, "mean_difference": -0.145, "mean_absolute_difference_as_percent_of_the_mean_size": 22.6, "mean_absolute_difference_in_changes_between_members_as_percent_of_their_mean_size": 7.5}, "HSE06 against r²SCAN": {"on_each_member's_sign": {"agree": 2, "disagree": 0, "too_close_to_tell": 1}, "on_each_pair's_order": {"agree": 3, "disagree": 0}, "mean_difference": -0.093, "mean_absolute_difference_as_percent_of_the_mean_size": 14.4, "mean_absolute_difference_in_changes_between_members_as_percent_of_their_mean_size": 2.2}, "r²SCAN with spin–orbit coupling against r²SCAN": {"on_each_member's_sign": {"agree": 3, "disagree": 0}, "on_each_pair's_order": {"agree": 3, "disagree": 0}, "mean_difference": 0.0127, "mean_absolute_difference_as_percent_of_the_mean_size": 2.0, "mean_absolute_difference_in_changes_between_members_as_percent_of_their_mean_size": 3.2}}}, {"quantity": "the transverse magnetoresistance at 295 K, in 10 T and for a path of 10 nm, in %", "methods_and_checks": ["Plane-wave PAW DFT, on perfect crystals at zero pressure, some of which may really be disordered, or stable only at another pressure or temperature. The main method is r²SCAN. Every method takes the main one's 0 K lattice. The transport is semiclassical, and the scattering isn't calculated: all states are assumed to have equal paths. It's a mean over three axes at right angles, and has no lab check."], "members": [{"member": "CaAg2Ge2 (I4/mmm)", "note": "In HSE06 the program warned of a possible lower state, with a gap or unpaired spins, though true metals can get that warning too. None was searched for.", "r²SCAN": 0.66, "PBEsol": 0.68, "LAK": 0.65, "HSE06": 0.66, "r²SCAN with spin–orbit coupling": 0.65}, {"member": "SrAg2Ge2 (I4/mmm)", "note": "In HSE06 the program warned of a possible lower state, with a gap or unpaired spins, though true metals can get that warning too. None was searched for.", "r²SCAN": 0.7, "PBEsol": 0.8, "LAK": 0.61, "HSE06": 0.65, "r²SCAN with spin–orbit coupling": 0.69}, {"member": "BaAg2Ge2 (I4/mmm)", "note": "In HSE06 the program warned of a possible lower state, with a gap or unpaired spins, though true metals can get that warning too. None was searched for.", "r²SCAN": 0.68, "PBEsol": 0.78, "LAK": 0.62, "HSE06": 0.65, "r²SCAN with spin–orbit coupling": 0.67}], "agreement": {"margin": 0.01, "all methods": {"on_each_member's_sign": {"agree": 3, "disagree": 0}, "on_each_pair's_order": {"agree": 0, "disagree": 2, "too_close_to_tell": 1}}, "PBEsol against r²SCAN": {"on_each_member's_sign": {"agree": 3, "disagree": 0}, "on_each_pair's_order": {"agree": 3, "disagree": 0}, "mean_difference": 0.0733, "mean_absolute_difference_as_percent_of_the_mean_size": 10.8, "mean_absolute_difference_in_changes_between_members_as_percent_of_their_mean_size": 200.0}, "LAK against r²SCAN": {"on_each_member's_sign": {"agree": 3, "disagree": 0}, "on_each_pair's_order": {"agree": 0, "disagree": 2, "too_close_to_tell": 1}, "mean_difference": -0.0533, "mean_absolute_difference_as_percent_of_the_mean_size": 7.8, "mean_absolute_difference_in_changes_between_members_as_percent_of_their_mean_size": 200.0}, "HSE06 against r²SCAN": {"on_each_member's_sign": {"agree": 3, "disagree": 0}, "on_each_pair's_order": {"agree": 0, "disagree": 0, "too_close_to_tell": 3}, "mean_difference": -0.0267, "mean_absolute_difference_as_percent_of_the_mean_size": 3.9, "mean_absolute_difference_in_changes_between_members_as_percent_of_their_mean_size": 125.0}, "r²SCAN with spin–orbit coupling against r²SCAN": {"on_each_member's_sign": {"agree": 3, "disagree": 0}, "on_each_pair's_order": {"agree": 3, "disagree": 0}, "mean_difference": -0.01, "mean_absolute_difference_as_percent_of_the_mean_size": 1.5, "mean_absolute_difference_in_changes_between_members_as_percent_of_their_mean_size": 0.0}}}]}